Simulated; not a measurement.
{"material": "HfO2 with Si on 6.25% of the cation sites, with the dopants filling adjacent cation planes in turn, normal to the polar phase's b axis, stress-free", "wanted": "its permittivity, stiffness and piezoelectric constants", "series": ["HfO2 with 2 Si on cation sites, in a cell of 32 formula units, stress-free: the dopants' arrangement changes", "HfO2 with 2 X on cation sites, in a cell of 32 formula units, with the dopants filling adjacent cation planes in turn, normal to the polar phase's b axis, stress-free: the element X changes", "HfO2 with n Si on cation sites, in a cell of 32 formula units, with the dopants filling adjacent cation planes in turn, normal to the polar phase's b axis, stress-free: the number n changes"], "method": "Plane-wave PAW DFT in our DFT code, at 0 K, in a neutral periodic cell of 32 formula units, Hf30Si2O64, with a smooth cutoff centred at 570 eV (510 in HSE06). Structures were searched with the learned potential PET-MAD, and relaxed on the forces of r²SCAN+rVV10. The search for the tetragonal phase leans against forms in which Hf and Zr lose their eighth bond, so such a form can lie lower. The cell's edges are relaxed and its angles held, but for the monoclinic one. Values in r²SCAN, PBEsol, LDA and HSE06 are each relaxed again in that functional, on its own lattice. Gaps are between the last filled and the first empty level on four k-points that include Γ, after a search for lower electronic states. Optical permittivities and Born charges are by perturbation theory, on k-points that our DFT code refines. The ions' harmonic response, the stiffness and the Berry phases are by finite differences on the k-point (¼, ¼, ¼), and in HSE06 on those four points.", "definitions": "Permittivities are relative and at fixed strain, stiffnesses are at fixed field, and piezoelectric constants are the proper ones. All are those of one domain, with no part from moving walls, hopping defects or a change of phase. Axes 1, 2 and 3 are x, y and z, which lie along or near each cell's a, b and c. In the polar phase a is the long axis, and c points along the polarisation as counted from the fluorite structure. The tetragonal phase has a cell like the fluorite's, and its fourfold axis is that of its largest shift, which is usually a. d33f is along c, with the plane across it clamped. A mean is a third of the trace. The effective polar frequency is that at which one vibration with all the Born charges' strength would give the ions' part of the permittivity. The shifts are means along axis 3, for a field or a strain along it, and linearity is tested only there. Coordinations are Hoppe's effective ones.", "known_errors": ["Mean errors of r²SCAN+rVV10 against measurements at room temperature, with marks that were set beforehand: monoclinic and polar fluorites' static permittivity, 17% on 4 values (mark 25%); bulk yttria-stabilised zirconia's static permittivity, 21% on 4 values (mark 20%) and 44% on 1 change with doping, which misses; doped tetragonal and cubic films' static permittivity, 41% on 6 values (mark 25%), which misses; yttria-stabilised zirconia's optical permittivity, 9% on 1 value (mark 10%).", "For HfO2 and its alloys alone, the sizes were off by these amounts: static permittivity −31 to +145% (8 values).", "For ZrO2 and its alloys alone, the sizes were off by these amounts: static permittivity −11 to +27% (6 values); optical permittivity +9% (1 value).", "Laboratories differ by up to about half on these permittivities. Stiffnesses, piezoelectric constants, strained films and uncompensated vacancies weren't checked against measurements.", "Against denser k-meshes, in one or two doped cells, the semilocal permittivities, stiffnesses and e33 moved by 0.2% at most, and the shears' e by under 2%, but the one k-point splits tetragonal HfO2's two equal principal values by up to 6%.", "In 16 polar cells VASP, along our DFT code's patterns of shifts, differed on average by 2.9% in the ions' part of ε33, 3.7% in e33 and 0.6% in C33.", "In 3 doped hafnias, the standard deviation between two or three quasi-random arrangements was 0 to 2% in the monoclinic phase's mean static permittivity, 1 to 5% in the polar one's, 18 to 39% in the tetragonal one's and 7 to 43% in e33.", "In 5 doped zirconias, the standard deviation between two or three quasi-random arrangements was 0 to 1% in the monoclinic phase's mean static permittivity, 1 to 10% in the polar one's, 2 to 7% in the tetragonal one's and 3 to 32% in e33."], "doubts": ["Some of these results are doubtful; see the notes after them."], "phases": {"polar orthorhombic (Pca2₁)": {"mean_static_permittivity": {"r²SCAN+rVV10": 24.4, "r²SCAN": 26.5, "PBEsol": 23.8, "LDA": 22.5, "HSE06": 25.7}, "static_permittivity_11_22_33": {"r²SCAN+rVV10": [19.8, 25.3, 28.1], "r²SCAN": [18.6, 29.0, 31.8], "PBEsol": [19.8, 25.5, 26.1], "LDA": [18.9, 24.1, 24.5], "HSE06": [18.3, 27.6, 31.0]}, "mean_optical_permittivity": {"r²SCAN+rVV10": 4.64, "r²SCAN": 4.59, "PBEsol": 5.04, "LDA": 5.06, "HSE06": 4.33}, "e33_C_per_m2": {"r²SCAN+rVV10": -1.98, "r²SCAN": -1.26, "PBEsol": -1.73, "LDA": -1.84, "HSE06": -1.28}, "e31_C_per_m2": {"r²SCAN+rVV10": -2.34, "r²SCAN": -1.86, "PBEsol": -2.16, "LDA": -1.81, "HSE06": -1.95}, "e32_C_per_m2": {"r²SCAN+rVV10": -2.41, "r²SCAN": -0.76, "PBEsol": -1.52, "LDA": -1.45, "HSE06": -0.73}, "e15_C_per_m2": {"r²SCAN+rVV10": -0.71, "r²SCAN": -0.2, "PBEsol": -0.48, "LDA": -0.36, "HSE06": -0.22}, "e24_C_per_m2": {"r²SCAN+rVV10": 0.38, "r²SCAN": 1.04, "PBEsol": 0.66, "LDA": 0.75, "HSE06": 0.91}, "d33_pm_per_V": {"r²SCAN+rVV10": -2.8, "r²SCAN": -0.9, "PBEsol": -3.1, "LDA": -3.6, "HSE06": -0.6}, "d31_pm_per_V": {"r²SCAN+rVV10": -4.6, "r²SCAN": -10.1, "PBEsol": -5.9, "LDA": -3.8, "HSE06": -14.7}, "d32_pm_per_V": {"r²SCAN+rVV10": -5.2, "r²SCAN": -0.1, "PBEsol": -1.0, "LDA": -1.1, "HSE06": -0.4}, "d15_pm_per_V": {"r²SCAN+rVV10": -14.4, "r²SCAN": -9.3, "PBEsol": -8.4, "LDA": -5.5, "HSE06": -15.0}, "d24_pm_per_V": {"r²SCAN+rVV10": 3.7, "r²SCAN": 14.1, "PBEsol": 8.2, "LDA": 8.9, "HSE06": 11.9}, "d33f_pm_per_V": {"r²SCAN+rVV10": -5.61, "r²SCAN": -3.02, "PBEsol": -4.78, "LDA": -4.93, "HSE06": -3.19}, "C11_C22_C33_GPa": {"r²SCAN+rVV10": [322, 380, 408], "r²SCAN": [271, 428, 421], "PBEsol": [311, 386, 388], "LDA": [358, 410, 405], "HSE06": [255, 428, 419]}, "C23_C13_C12_GPa": {"r²SCAN+rVV10": [137, 102, 135], "r²SCAN": [155, 107, 122], "PBEsol": [138, 101, 136], "LDA": [147, 120, 158], "HSE06": [152, 98, 116]}, "C44_C55_C66_GPa": {"r²SCAN+rVV10": [82, 56, 102], "r²SCAN": [72, 34, 64], "PBEsol": [79, 58, 106], "LDA": [84, 68, 118], "HSE06": [73, 30, 61]}, "Hill_bulk_and_shear_moduli_GPa": {"r²SCAN+rVV10": [203, 91], "r²SCAN": [193, 70], "PBEsol": [201, 92], "LDA": [223, 100], "HSE06": [178, 64]}, "gap_eV": {"r²SCAN+rVV10": 4.94, "r²SCAN": 5.02, "PBEsol": 4.36, "LDA": 4.33, "HSE06": 6.21}, "lattice_constants_A": {"r²SCAN+rVV10": [5.253, 4.994, 5.026], "r²SCAN": [5.256, 5.029, 5.051], "PBEsol": [5.25, 4.993, 5.025], "LDA": [5.195, 4.955, 4.982], "HSE06": [5.254, 5.03, 5.054]}, "what_explains_them_in_r²SCAN+rVV10": {"volume_per_cation_site_A3": 32.97, "density_g_per_cm3": 10.129, "by_element": {"Si": {"coordination": 4.7, "bond_A": 1.758, "bader_charge_e": 3.29, "mean_born_charge_e": 4.19, "shift_against_O_pm_per_MV_per_cm": 5.74, "shift_against_O_pm_per_percent_of_strain": -11.12}, "Hf": {"coordination": 6.5, "bond_A": 2.118, "bader_charge_e": 2.73, "mean_born_charge_e": 5.19, "shift_against_O_pm_per_MV_per_cm": 3.61, "shift_against_O_pm_per_percent_of_strain": -6.08}, "O": {"coordination": 3.1, "bond_A": 2.071, "bader_charge_e": -1.38, "mean_born_charge_e": -2.56}}, "largest_shear_stress_that_the_held_shape_leaves_GPa": 1.4, "anions'_mean_polar_shift_A": 0.225, "effective_polar_frequency_per_cm": 284, "ions'_part_of_the_permittivity_33": {"linear": 23.5, "between fields of ±1 MV/cm": 79.8}, "with_the_ions_clamped": {"e33_C_per_m2": 0.56, "C33_GPa": 470}, "ions'_part_of_e33_C_per_m2": {"linear": -2.54, "between strains of ±0.5%": -11.81}}}, "tetragonal (P4₂/nmc)": {"mean_static_permittivity": {"r²SCAN+rVV10": 51.9, "r²SCAN": 38.4, "PBEsol": 50.9, "LDA": 35.4, "HSE06": 24.5}, "static_permittivity's_principal_values": {"r²SCAN+rVV10": [20.7, 50.8, 84.0], "r²SCAN": [18.8, 44.1, 52.3], "PBEsol": [22.4, 52.3, 78.1], "LDA": [23.8, 36.1, 46.4], "HSE06": [16.9, 23.6, 32.9]}, "mean_optical_permittivity": {"r²SCAN+rVV10": 4.68, "r²SCAN": 4.63, "PBEsol": 5.09, "LDA": 5.12, "HSE06": 4.31}, "Hill_bulk_and_shear_moduli_GPa": {"r²SCAN+rVV10": [211, 47]}, "gap_eV": {"r²SCAN+rVV10": 5.09, "r²SCAN": 5.21, "PBEsol": 4.45, "LDA": 4.29, "HSE06": 6.28}, "lattice_constants_A": {"r²SCAN+rVV10": [5.145, 5.029, 5.034], "r²SCAN": [5.174, 5.037, 5.046], "PBEsol": [5.134, 5.03, 5.033], "LDA": [5.054, 5.0, 4.993], "HSE06": [5.22, 5.04, 5.079]}, "share_of_Hf_and_Zr_with_eight_bonds_of_those_that_vacancies_allow": {"r²SCAN+rVV10": 1.0, "r²SCAN": 0.73, "PBEsol": 1.0, "LDA": 1.0, "HSE06": 0.27}, "what_explains_them_in_r²SCAN+rVV10": {"volume_per_cation_site_A3": 32.57, "density_g_per_cm3": 10.254, "by_element": {"Si": {"coordination": 4.0, "bond_A": 1.666, "bader_charge_e": 3.31, "mean_born_charge_e": 3.72, "shift_against_O_pm_per_MV_per_cm": -3.68}, "Hf": {"coordination": 6.6, "bond_A": 2.134, "bader_charge_e": 2.74, "mean_born_charge_e": 5.26, "shift_against_O_pm_per_MV_per_cm": 4.18}, "O": {"coordination": 3.0, "bond_A": 2.071, "bader_charge_e": -1.39, "mean_born_charge_e": -2.58}}, "anions'_mean_tetragonal_shift_along_a_b_c_A": [0.27, 0.11, 0.07], "effective_polar_frequency_per_cm": 184, "ions'_part_of_the_permittivity_33": {"linear": 79.2, "between fields of ±1 MV/cm": 90.8}}}, "monoclinic (P2₁/c)": {"mean_static_permittivity": {"r²SCAN+rVV10": 17.0, "r²SCAN": 17.3, "PBEsol": 17.7, "LDA": 17.0, "HSE06": 16.7}, "static_permittivity's_principal_values": {"r²SCAN+rVV10": [14.2, 17.2, 19.5], "r²SCAN": [14.4, 17.5, 19.8], "PBEsol": [14.9, 17.9, 20.3], "LDA": [14.3, 17.3, 19.5], "HSE06": [14.2, 17.0, 19.0]}, "mean_optical_permittivity": {"r²SCAN+rVV10": 4.49, "r²SCAN": 4.46, "PBEsol": 4.86, "LDA": 4.89, "HSE06": 4.2}, "Hill_bulk_and_shear_moduli_GPa": {"r²SCAN+rVV10": [221, 96]}, "gap_eV": {"r²SCAN+rVV10": 4.67, "r²SCAN": 4.69, "PBEsol": 3.99, "LDA": 3.9, "HSE06": 5.83}, "lattice_constants_A": {"r²SCAN+rVV10": [5.32, 5.079, 5.104], "r²SCAN": [5.334, 5.092, 5.118], "PBEsol": [5.308, 5.077, 5.12], "LDA": [5.255, 5.032, 5.081], "HSE06": [5.332, 5.1, 5.12]}, "what_explains_them_in_r²SCAN+rVV10": {"angles_deg": [90.0, 90.0, 99.2], "volume_per_cation_site_A3": 34.04, "density_g_per_cm3": 9.81, "by_element": {"Si": {"coordination": 4.9, "bond_A": 1.773, "bader_charge_e": 3.29, "mean_born_charge_e": 4.24, "shift_against_O_pm_per_MV_per_cm": 0.33}, "Hf": {"coordination": 6.5, "bond_A": 2.113, "bader_charge_e": 2.72, "mean_born_charge_e": 5.1, "shift_against_O_pm_per_MV_per_cm": 0.51}, "O": {"coordination": 3.1, "bond_A": 2.074, "bader_charge_e": -1.38, "mean_born_charge_e": -2.52}}, "largest_shear_stress_that_the_held_shape_leaves_GPa": 1.8, "effective_polar_frequency_per_cm": 351, "ions'_part_of_the_permittivity_33": {"linear": 12.8, "between fields of ±1 MV/cm": 12.8}}}}, "changes": {"from": "HfO2 with Si on 6.25% of the cation sites, stress-free", "the polar phase's mean static permittivity": {"r²SCAN+rVV10": 0.9, "r²SCAN": 2.0, "PBEsol": -1.2, "LDA": -1.3, "HSE06": 1.6, "methods_agree_on_the_sign": "no"}, "the polar phase's e33, in C/m²": {"r²SCAN+rVV10": -0.05, "r²SCAN": 0.82, "PBEsol": 0.11, "LDA": -0.06, "HSE06": 1.12, "methods_agree_on_the_sign": "no"}, "the polar phase's d33 with its plane clamped, in pm/V": {"r²SCAN+rVV10": -0.66, "r²SCAN": 2.55, "PBEsol": 0.14, "LDA": -0.47, "HSE06": 3.72, "methods_agree_on_the_sign": "no"}, "the tetragonal phase's mean static permittivity": {"methods_agree_on_the_sign": "no", "note": "In at least one method the other case's tetragonal cell is far from its pure phase and is stable only as it's held."}, "the monoclinic phase's mean static permittivity": {"r²SCAN+rVV10": 0.0, "r²SCAN": 0.0, "PBEsol": -0.3, "LDA": -0.3, "HSE06": 0.0, "methods_agree_on_the_sign": "too close to tell"}}, "r²SCAN+rVV10_structure_of_the_polar_phase": {"cell_A": [[10.506, 0.0, 0.0], [0.0, 9.989, 0.0], [0.0, 0.0, 10.053]], "fractional_positions": {"Si": "0.9776 0.0084 0.9978; 0.9776 0.0084 0.4978", "Hf": "0.0140 0.7643 0.7568; 0.0140 0.7643 0.2568; 0.9870 0.4925 0.0008; 0.9870 0.4925 0.5008; 0.0117 0.2475 0.7502; 0.0117 0.2475 0.2502; 0.7685 0.9927 0.7414; 0.7685 0.9927 0.2414; 0.7372 0.7546 0.9902; 0.7372 0.7546 0.4902; 0.7685 0.4894 0.7509; 0.7685 0.4894 0.2509; 0.7352 0.2582 0.0000; 0.7352 0.2582 0.5000; 0.4900 0.9882 0.9993; 0.4900 0.9882 0.4993; 0.5150 0.7519 0.7488; 0.5150 0.7519 0.2488; 0.4813 0.4910 0.0013; 0.4813 0.4910 0.5013; 0.5173 0.2596 0.7499; 0.5173 0.2596 0.2499; 0.2743 0.9963 0.7516; 0.2743 0.9963 0.2516; 0.2298 0.7609 0.0102; 0.2298 0.7609 0.5102; 0.2583 0.4928 0.7523; 0.2583 0.4928 0.2523; 0.2343 0.2517 0.9986; 0.2343 0.2517 0.4986", "O": "0.8496 0.8417 0.8466; 0.9125 0.8829 0.6007; 0.8496 0.8417 0.3466; 0.9125 0.8829 0.1007; 0.9281 0.5909 0.8303; 0.8212 0.5978 0.5795; 0.9281 0.5909 0.3303; 0.8212 0.5978 0.0795; 0.8651 0.3502 0.8727; 0.8878 0.3570 0.6237; 0.8651 0.3502 0.3727; 0.8878 0.3570 0.1237; 0.9336 0.0820 0.8482; 0.8322 0.0996 0.5760; 0.9336 0.0820 0.3482; 0.8322 0.0996 0.0760; 0.6105 0.8904 0.8692; 0.6472 0.8884 0.6190; 0.6105 0.8904 0.3692; 0.6472 0.8884 0.1190; 0.6748 0.6484 0.8246; 0.5681 0.6571 0.5701; 0.6748 0.6484 0.3246; 0.5681 0.6571 0.0701; 0.6131 0.3909 0.8768; 0.6363 0.3936 0.6252; 0.6131 0.3909 0.3768; 0.6363 0.3936 0.1252; 0.6859 0.1562 0.8233; 0.5748 0.1530 0.5772; 0.6859 0.1562 0.3233; 0.5748 0.1530 0.0772; 0.3581 0.8568 0.8791; 0.3963 0.8591 0.6266; 0.3581 0.8568 0.3791; 0.3963 0.8591 0.1266; 0.4257 0.5897 0.8243; 0.3173 0.5924 0.5795; 0.4257 0.5897 0.3243; 0.3173 0.5924 0.0795; 0.3596 0.3560 0.8763; 0.3853 0.3542 0.6261; 0.3596 0.3560 0.3763; 0.3853 0.3542 0.1261; 0.4366 0.0948 0.8276; 0.3224 0.0898 0.5735; 0.4366 0.0948 0.3276; 0.3224 0.0898 0.0735; 0.0871 0.8995 0.9173; 0.1569 0.8694 0.6640; 0.0871 0.8995 0.4173; 0.1569 0.8694 0.1640; 0.1724 0.6548 0.8403; 0.0709 0.6471 0.5906; 0.1724 0.6548 0.3403; 0.0709 0.6471 0.0906; 0.1094 0.3866 0.8743; 0.1347 0.3768 0.6258; 0.1094 0.3866 0.3743; 0.1347 0.3768 0.1258; 0.1803 0.1565 0.8211; 0.0668 0.1268 0.5738; 0.1803 0.1565 0.3211; 0.0668 0.1268 0.0738"}}, "notes_on_the_results": {"doubts": ["In r²SCAN and HSE06 the polar cell lies 41 to 42% of the way from the pure phase to the tetragonal phase, so its piezoelectric constants can be far from an undistorted one's.", "The polar phase's softest strain has a modulus of 52 GPa in r²SCAN+rVV10, 23 GPa in r²SCAN, 58 GPa in PBEsol, 67 GPa in LDA and 16 GPa in HSE06, so the constants d that involve it are uncertain.", "The polar phase's ions don't respond linearly to fields of ±1 MV/cm in r²SCAN+rVV10, so its linear values may hold only for much smaller ones.", "The polar phase's ions don't respond linearly to strains of ±0.5% in r²SCAN+rVV10, so its linear values may hold only for much smaller ones.", "In r²SCAN and HSE06 the tetragonal cell has distorted with the cell's own period, and only 27 to 73% of the Hf and Zr that could have eight bonds keep them. That can halve its permittivity. The other methods are in a less distorted form.", "The methods disagree widely on the tetragonal phase's mean static permittivity: from 24.5 to 51.9.", "The tetragonal phase's atoms moved further after its cell was relaxed, which leaves a stress of 1.8 GPa in r²SCAN."]}, "run_times": ["one phase's search with PET-MAD, and its r²SCAN+rVV10 relaxations in our DFT code, 6 runs (96 atoms): 186 to 537 s each on 8 vCPUs (AMD EPYC).", "r²SCAN+rVV10 relaxations and responses to fields and strains, for 3 phases, in our DFT code (96 atoms): 4,629 s on 16 vCPUs (AMD EPYC).", "the phases relaxed again in r²SCAN, in our DFT code, with steps from PET-MAD (96 atoms): 297 s on 8 vCPUs (AMD EPYC).", "r²SCAN relaxations and responses to fields and strains, for 3 phases, in our DFT code (96 atoms): 1,911 s on 16 vCPUs (AMD EPYC).", "the phases relaxed again in PBEsol, in our DFT code, with steps from PET-MAD (96 atoms): 154 s on 8 vCPUs (AMD EPYC).", "PBEsol relaxations and responses to fields and strains, for 3 phases, in our DFT code (96 atoms): 2,405 s on 16 vCPUs (AMD EPYC).", "the phases relaxed again in LDA, in our DFT code, with steps from PET-MAD (96 atoms): 352 s on 8 vCPUs (AMD EPYC).", "LDA relaxations and responses to fields and strains, for 3 phases, in our DFT code (96 atoms): 1,561 s on 16 vCPUs (AMD EPYC).", "HSE06 relaxations and responses to fields and strains, for 3 phases, in our DFT code (96 atoms): 458 s on one H200."]}